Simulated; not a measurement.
{"formula": "Ba2NiRhSn4", "space_group": "Amm2", "property": "plasma frequency and Fermi velocity", "method": {"name": "r²SCAN", "program": "The DFT code and BoltzTraP2 26.3.1", "known_error": "In our tests on 28 metals, its plasma frequencies missed the measured ones by 13% in the median and were mostly too high, most of all in the magnets Fe and FeSn, at 1.7 and 2.6 times the measured."}, "notes": ["BoltzTraP2 interpolated the bands from 430 irreducible k-points. The sums over the Fermi surface are at 300 K, without spin–orbit coupling. The plasma frequency is Drude's, unscreened. All electrons are taken to have one mean free path λ, which isn't calculated. Correlations that make electrons heavier are left out."], "values": {"plasma_frequency_eV": 3.83, "rms_fermi_velocity_1e5_m_per_s": 5.74, "resistivity_times_mean_free_path_1e-16_ohm_m2": 20.0, "lowest_plasma_frequency_eV": 2.87, "highest_plasma_frequency_eV": 4.38, "resistivity_times_mean_free_path_along_best_axis_1e-16_ohm_m2": 15.6, "resistivity_times_mean_free_path_along_worst_axis_1e-16_ohm_m2": 31.6}, "structure": {"cell": {"a": 7.61, "b": 4.336, "c": 12.818}, "sites": [["Ba", "2a", 0, 0, 0], ["Ba", "2b", 0.5, 0, 0.1013], ["Ni", "2a", 0, 0, 0.2705], ["Rh", "2b", 0.5, 0, 0.8313], ["Sn", "4c", 0.1933, 0, 0.719], ["Sn", "4c", 0.2988, 0, 0.3801]], "relaxed_in": "r²SCAN", "starting_structure": "a calculated one from the Open Quantum Materials Database"}, "ground_state": {"method": "r²SCAN", "program": "dft", "energy_above_hull_meV_per_atom": 16, "magnetic_order": "none"}, "notes_on_the_results": {"notes": ["The plasma frequency is 4.38 eV along a, 4.06 along b and 2.87 along c, with a root mean square of 3.83. On their own k-mesh, these sums have 0.45 states per eV and atom at the Fermi level.", "The resistivity times λ is 15.6 × 10⁻¹⁶ Ω m² along a, 18.6 along b and 31.6 along c, with a harmonic mean of 20.0."]}, "run_times": {"this_property": ["r²SCAN single point with band energies (8 atoms, 216 k-points, bands at 83 k-points): 30 s on 4 vCPUs (AMD EPYC).", "r²SCAN single point with band energies, 4 runs (8 atoms, 216 k-points): from 12 s (bands at 168 k-points) to 23 s (bands at 320 k-points) on 16 vCPUs, summing to 78 s.", "BoltzTraP2, band interpolation and Boltzmann transport, 3 runs (8 atoms): from 3 s (5 bands, 83 irreducible k-points) to 4 s (6 bands, 430 irreducible k-points) on 4 vCPUs (AMD EPYC), summing to 10 s.", "Together these used 23 vCPU-minutes."]}}